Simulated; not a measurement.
{"formula": "YCuO3", "space_group": "Pbcm", "property": "orbital make-up of the electronic states", "method": {"name": "r²SCAN, with Löwdin's projections of the states", "program": "our DFT code", "known_error": "In our tests on 61 crystals, our DFT code and VASP agreed within 0.05 eV on a centre and 1 point on a share nine times in ten, but another choice of orbitals often changes a share by 10 to 60% of itself, and typically moves a centre by 0.1 eV, or by 0.3 for an early metal's d and 0.7 for a metal's p."}, "notes": ["Our DFT code projects the states on free atoms' orbitals, made orthogonal by Löwdin's method, and our own script averages over energy, so counts and shares are approximate.", "A shell's centre is the mean energy of the middle 80% of its filled states, over all its element's atoms, and its marks are the means around their 10% and 90% points. Its count includes its share of the bonds, so a formally empty shell has one too.", "What a shell has below the lowest energy that is counted, as in the 2s bands of N, O and F, is left out, so its count can be short.", "Energies are from the valence-band top, and states are counted down to −12 eV. A shell may have gaps between its marks, so its centre is a mean and needn't be a level. Weight in a distant band can pull a mark far out, and the centre too.", "The shares of the highest filled and the lowest empty state are means over any states that are degenerate with them. Those within 0.3 eV can differ, since a flatter band nearby can outweigh that state.", "The rest of the states lies in shells that aren't named, such as most elements' outer s, or in no orbital, as between the atoms. Most metals' empty p shells aren't projected on, so their neighbours' counts and shares take in part of that weight.", "The d shell of Y is wide enough to take in part of the neighbours' states, so its weight in the filled states can be too high.", "The remaining notes are on the crystal's structure and ground state.", "In our tests on oxides and fluorides of Cu or Ag that is beyond divalent, the gap in r²SCAN was typically 45 to 65% narrower than HSE06's, which may itself be too wide."], "caution": "The crystal's structure or ground state is in some doubt; see the notes after the results.", "structure": {"cell": {"a": 3.749, "b": 12.205, "c": 5.274}, "sites": [["Y", "4d", 0.2439, 0.0823, 0.25], ["Cu", "4d", 0.4154, 0.8266, 0.25], ["O", "4c", 0.3446, 0.25, 0], ["O", "8e", 0.2454, 0.5815, 0.5113]], "relaxed_in": "r²SCAN", "starting_structure": "a calculated one from the Alexandria database"}, "values": {"filled_shells": {"Y 4d": {"electrons_per_atom": 1.1, "centre_eV": -2.8, "lower_mark_eV": -4.9, "upper_mark_eV": -0.8}, "Cu 3d": {"electrons_per_atom": 9.0, "centre_eV": -3.0, "lower_mark_eV": -5.1, "upper_mark_eV": -1.0}, "O 2p": {"electrons_per_atom": 4.9, "centre_eV": -2.33, "lower_mark_eV": -5.0, "upper_mark_eV": -0.5}}, "shares_within_0.3_eV_of_the_valence_band_top_percent": {"O 2p": 86, "Cu 3d": 10, "Y 4d": 2, "the rest": 2}, "shares_within_0.3_eV_of_the_conduction_band_bottom_percent": {"O 2p": 53, "Cu 3d": 37, "Y 4d": 3, "the rest": 6}, "shares_of_the_highest_filled_state_percent": {"O 2p": 95, "Cu 3d": 4, "the rest": 1}, "shares_of_the_lowest_empty_state_percent": {"O 2p": 51, "Cu 3d": 39, "Y 4d": 3, "the rest": 8}}, "ground_state": {"method": "r²SCAN", "program": "our DFT code", "energy_above_hull_meV_per_atom": 8, "magnetic_order": "none"}, "notes_on_the_results": {"notes": ["The remaining notes are on the crystal's structure and ground state.", "Only estimates put some other structures of this formula higher, so one may still be lower. They rest partly on a stored DFT result in our DFT code's r²SCAN+rVV10, shifted by a fit to the scale of our DFT code's r²SCAN, and partly on structures that a learned potential relaxed, and DFT didn't."]}, "run_times": {"this_property": ["Our DFT code, r²SCAN single point with density of states (20 atoms, 105 k-points, 825-point k-mesh for the density of states): 18 s on 16 vCPUs (AMD EPYC)."]}}